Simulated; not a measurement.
{"formula": "Zn2InPN4", "space_group": "Pmn2_1", "property": "spin–orbit splittings at the band edges", "method": {"name": "r²SCAN with spin–orbit coupling", "program": "dft", "known_error": "In our tests on 11 semiconductors with no atom heavier than tellurium, r²SCAN's split-off energies were typically 5% under the measured ones (in Carrier and Wei, arXiv:cond-mat/0403409), while its gaps are usually too narrow, and its spin splittings have had only one test against measurement (Sakano et al., arXiv:1205.3005)."}, "notes": ["The bands, and so the gap, were made self-consistent with spin–orbit coupling, with no atom moved.", "The remaining notes are on the crystal's structure and ground state.", "The gap in r²SCAN is typically 20 to 30% too narrow, by our tests."], "values": {"r²SCAN_gap_without_the_coupling_eV": 1.85, "r²SCAN_gap_with_the_coupling_eV": 1.85, "valence_top_at": "Γ", "conduction_bottom_at": "Γ", "valence_spin_splitting_meV": 0, "valence_spin_splitting_coefficient_α_eV_Å": "under 0.05", "conduction_spin_splitting_meV": 0, "conduction_spin_splitting_coefficient_α_eV_Å": "under 0.05"}, "structure": {"cell": {"a": 6.389, "b": 5.513, "c": 5.226}, "sites": [["Zn", "4b", 0.2477, 0.1693, 0], ["In", "2a", 0, 0.3477, 0.4984], ["P", "2a", 0, 0.6806, 0.0013], ["N", "2a", 0, 0.3912, 0.91], ["N", "2a", 0, 0.6959, 0.3167], ["N", "4b", 0.2096, 0.8222, 0.8864]], "relaxed_in": "r²SCAN", "starting_structure": "a calculated one from the Alexandria database"}, "ground_state": {"method": "r²SCAN", "program": "dft", "energy_above_hull_meV_per_atom": 0, "magnetic_order": "none"}, "notes_on_the_results": {"notes": ["Without the coupling, neither edge is a threefold level that lies clear of the other bands, so no split-off energy is given.", "Spins at the valence edge: the band's two branches lie within 1 meV of each other. Near Γ they have no splitting that is linear in k, or one with a coefficient under 0.05 eV Å.", "Spins at the conduction edge: the band's two branches lie within 1 meV of each other. Near Γ they have no splitting that is linear in k, or one with a coefficient under 0.05 eV Å."]}, "run_times": {"this_property": ["r²SCAN+SOC single point with band energies (16 atoms, 48 k-points, with a search for the band edges): 3.1 min on 16 vCPUs (AMD EPYC)."]}}